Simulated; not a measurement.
{"formula": "La2GeSe", "space_group": "P4/mmm", "property": "electric field gradients and quadrupole couplings", "method": {"name": "r²SCAN+rVV10", "program": "dft", "known_error": "In our tests on 74 crystals, 83 quadrupole couplings of various elements lay typically 10% from the measured ones, and within 25% four times in five, though small ones can be far off."}, "notes": ["The gradients are for atoms at rest. Vzz is the tensor's principal value of largest size. A coupling is the size of eQVzz/h, for the isotope's tabulated quadrupole moment Q (Stone, IAEA, INDC(NDS)-0833, 2021). A site's number counts its element's sites in the structure's order."], "caution": "Some of these results are doubtful; see the notes after them.", "values": {"sites": {"La1": {"Vzz_1e21_V_per_m2": -10.7, "asymmetry": 0.0, "Vzz_axis": "along c (towards a neighbouring Ge)", "isotope": "139La", "quadrupole_coupling_size_MHz": 53.5, "highest_NQR_line_MHz": 11.5}, "La2": {"Vzz_1e21_V_per_m2": 7.12, "asymmetry": 0.0, "Vzz_axis": "along c (towards a neighbouring Se)", "isotope": "139La", "quadrupole_coupling_size_MHz": 35.5, "highest_NQR_line_MHz": 7.6}, "Ge": {"Vzz_1e21_V_per_m2": -1.54, "asymmetry": 0.0, "isotope": "73Ge", "quadrupole_coupling_size_MHz": 7.3, "highest_NQR_line_MHz": 1.22}, "Se": {"Vzz_1e21_V_per_m2": -3.12, "asymmetry": 0.0}}}, "structure": {"cell": {"a": 4.365, "c": 6.151}, "sites": [["La", "1a", 0, 0, 0], ["La", "1d", 0.5, 0.5, 0.5], ["Ge", "1b", 0, 0, 0.5], ["Se", "1c", 0.5, 0.5, 0]], "relaxed_in": "r²SCAN+rVV10", "starting_structure": "a calculated one, made by putting other elements into a structure from the Materials Project or the Crystallography Open Database and relaxing it with the learned potential PET-OMat"}, "ground_state": {"method": "r²SCAN+rVV10", "program": "dft", "energy_above_hull_meV_per_atom": 0, "magnetic_order": "none"}, "notes_on_the_results": {"notes": ["At Ge and Se, a coarser mesh of k-points may change the gradient by up to a quarter, or by 0.04 × 10²¹ V/m² where it is small."]}, "run_times": {"this_property": ["r²SCAN+rVV10 single point with electric field gradients, 2 runs (4 atoms): 8 s (3,380 k-points) and 16 s (8,424 k-points) on 16 vCPUs (AMD EPYC)."]}}